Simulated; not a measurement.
{"film": "amorphous In–Zn oxide (In:Zn = 1:3)", "defect": "one added H", "method": "Plane-wave PAW DFT in VASP 6.6.1, with the potentials In_d, Ga_d_GW, Zn, O and H, at 450 eV, in a periodic amorphous cell of about 72 metal atoms, made self-consistent at the one k-point (¼, ¼, ¼). Each run begins with a rough one in PBEsol, which in a charged cell gives a BRMIX warning, as it starts from neutral atoms. Every run is a single point at a structure that r²SCAN relaxed in our DFT code, in a cell that a learned potential had quenched. A defect's structure is a minimum from a search about one site. It needn't be the lowest there, nor its charge the stable one. The cell has one defect for about 100 O, and a uniform background cancels any charge. Its O are matched to the perfect film's by the least movement, which also names any vacant site, and a distance from the defect is from the nearest of that site and its H. r²SCAN and LAK are meta-GGAs, and HSE06 is a screened hybrid. A quadrupole coupling, as NMR sees it, is C_Q = eQV_zz/h, where V_zz is the largest principal value in size of the electric field gradient at the nucleus, with the atoms at rest and no spin. η is that tensor's asymmetry, from 0 to 1, and near 1 the sign of C_Q means little. Q is 2.85783 for ²H, −25.58 for ¹⁷O, 772 for ¹¹⁵In, 107 for ⁷¹Ga and 122 for ⁶⁷Zn, in mb (Pyykkö, Mol. Phys. 116, 1328, 2018), the last good to 8%. The cores are frozen, so their polarisation is left out. The atoms described are any H, any hydroxyl's O, the nearest metal to any H on metal and, where electrons are trapped, the nearby metal or pair of metals whose spheres gain most s electrons in r²SCAN. Beside an H, those must also match the metals that hold the electrons in our DFT code. If that leaves no O or no metal, the most changed one is added, which is that within 4 Å whose 1s level the defect moves most, up or down. In, Ga and Zn count as bonded to O within 2.65, 2.35 and 2.5 Å, and to H within 2.45, 2.2 and 2.25, and H to O within 1.3.", "film's_making": "The film is modelled by 7 cubic, periodic and stoichiometric cells of 153 atoms, with no surface and no hydrogen of their own. A learned potential cooled each from a melt, at 30 K/ps from 1,900 to 700 K, at no pressure. Most compositions were cooled more slowly, but those like this one then tend to crystallise. 3 more of this film's cells were dropped for beginning to crystallise. r²SCAN relaxed the cells to zero pressure, though a cube keeps a shear stress of about 1 GPa, and aged them: it put a vacancy (neutral, and +2) or a proton at each O, or a hydride beside each metal atom, relaxed, undid that and relaxed again, and kept any form that was over 0.04 eV lower with no O–O or metal–metal bond. A wider search can still find lower ones. A sputtered or ALD film isn't made so, and its structure may differ.", "known_errors": "Against PySCF's r²SCAN with all electrons in 11 small molecules, the gradients at In, Ga and Zn were on average 10 to 12% too small with the usual potentials, and 2 to 4% with semicore ones, which free the next s and p shells. With either they were about 4% too small at O, and 3% too large at H. In four cells of amorphous InGaZnO₄, semicore potentials raised In's by 10%, Ga's by 9% and Zn's by 4%. No value here is corrected for that. In five defects' cells with the usual potentials, a cutoff of 600 eV or four k-points moved an element's in r²SCAN by under 1% on average. No larger cell was tried, and no second code has repeated a film.", "lab_check": "Against seven measured couplings of Zn, Ga and O in crystalline oxides and hydroxides, r²SCAN's median miss was 20%, which misses our bar of 15%, LAK's 20% and HSE06's 18%. r²SCAN's were 20 to 26% too small at three Ga, 43% at the one Zn, and up to 17% too large at three O. With semicore potentials, which we tried afterwards, its median miss was 18%. We found none at In or H, or in a film.", "series": "Quadrupole couplings: added H atoms in amorphous In–Zn oxide (In:Zn = 1:3)", "cell": {"name": "cell 2, site 130", "atoms_with_no_defect": "In18 Zn54 O81", "side_Å": 12.27, "film's_density_g/cm³": 6.03}, "charge": "−1", "hydrogen_is": "H on metal", "atoms_within_4_Å_of_the_defect_or_described_below,_by_their_numbers_in_this_cell,_xyz_in_Å": "H 153: 0.00 0.00 0.00; Zn 19: -1.26 -0.98 -0.23; Zn 71: 1.51 -0.29 0.85; In 13: 0.76 1.46 -1.45; O 106: 2.31 0.16 -0.91; O 130: -0.96 2.26 -0.59; O 116: 1.03 1.36 1.87; Zn 26: -0.94 1.99 1.44; O 132: -1.84 -1.01 1.67; O 102: 0.04 -0.35 -2.74; O 134: -0.41 -2.67 -0.87; O 117: -2.81 -0.39 -1.33; O 147: 1.65 -1.81 2.06; Zn 40: -2.65 1.63 -1.32; In 2: -0.44 -2.29 2.73; Zn 41: -1.87 -0.40 -3.13; Zn 23: 0.11 -2.33 -2.84; Zn 31: 2.63 -1.00 -2.47; O 118: 2.04 3.13 -0.69; O 80: -3.12 1.73 1.31; Zn 52: 2.20 2.87 1.29", "about_this_form": ["This form came from a search for H on metal, which usually isn't the lowest at this charge: in r²SCAN a hydroxyl beside a metal–metal bond is often lower.", "The film doesn't go back once this defect is undone, so its changes include a lasting rearrangement."], "nuclei": [{"nucleus": "²H of atom 153", "is": "an H on metal", "neighbours_(and_how_many_O_each_metal_has)": "Zn at 1.62 Å (3 O), Zn at 1.76 Å (3 O), In at 2.20 Å (5 O); nearest O at 2.49 and 2.53 Å", "C_Q_MHz": {"r²SCAN": 0.064, "LAK": 0.065, "HSE06": 0.066}, "η": {"r²SCAN": 0.53, "LAK": 0.54, "HSE06": 0.54}}, {"nucleus": "¹⁷O of atom 130", "is": "the most changed O within 4 Å", "neighbours_(and_how_many_O_each_metal_has)": "Zn at 1.94 Å (4 O), Zn at 2.05 Å (5 O), In at 2.09 Å (5 O), In at 2.24 Å (5 O)", "from_the_defect_Å": 2.53, "in_the_perfect_film": "Zn at 1.95 Å (5 O), Zn at 2.00 Å (5 O), Zn at 2.03 Å (4 O), In at 2.05 Å (5 O)", "moved_from_there_Å": 1.13, "in_the_perfect_film_in_r²SCAN": {"C_Q_MHz": -1.63, "η": 0.57}, "C_Q_MHz": {"r²SCAN": -2.32, "LAK": -2.19, "HSE06": -2.45}, "η": {"r²SCAN": 0.33, "LAK": 0.33, "HSE06": 0.28}}, {"nucleus": "⁶⁷Zn of atom 19", "is": "the nearest metal to an H on metal", "neighbours": "O at 1.99, 1.99 and 1.99 Å; H at 1.62 Å; nearest metal Zn at 2.91 Å", "from_the_defect_Å": 1.62, "in_the_perfect_film": "O at 1.98, 1.99, 2.03 and 2.03 Å; nearest metal Zn at 2.90 Å", "moved_from_there_Å": 0.16, "in_the_perfect_film_in_r²SCAN": {"C_Q_MHz": 16.4, "η": 0.56}, "C_Q_MHz": {"r²SCAN": 10.3, "LAK": 10.6, "HSE06": 10.5}, "η": {"r²SCAN": 0.63, "LAK": 0.66, "HSE06": 0.69}}], "other_atoms_within_4_Å": {"columns": "the atom (and its neighbours), its distance from the defect in Å, C_Q in MHz in the perfect film in r²SCAN, the same here in r²SCAN, LAK and HSE06, and η here in r²SCAN", "rows": ["Zn 71 (3 O and 1 H, was 4 O) 1.76 44.8 25.1 25.2 25.1 0.48", "In 13 (5 O and 1 H, was 5 O) 2.20 -166 159 159 166 0.97", "O 106 (InZn3) 2.49 2.42 2.78 2.57 2.95 0.69", "O 116 (InZn3) 2.53 1.64 1.24 1.23 1.18 0.73", "Zn 26 (5 O) 2.63 27.2 18.8 19.4 19.0 0.42", "O 132 (In2Zn2) 2.68 1.64 2.70 2.63 2.77 0.57", "O 102 (InZn3) 2.76 1.26 1.37 1.32 1.42 0.53", "O 134 (InZn3) 2.84 -4.43 -3.77 -3.56 -3.93 0.57", "O 117 (Zn4) 3.14 -2.00 -2.30 -2.18 -2.33 0.70", "O 147 (InZn3) 3.20 -2.16 1.94 1.87 -2.07 1.00", "Zn 40 (4 O, was 5 O) 3.38 -21.8 -17.0 -17.4 -17.6 0.42", "In 2 (6 O) 3.59 135 126 124 132 0.69", "Zn 41 (5 O) 3.66 -10.6 -8.6 -8.9 -8.9 0.47", "Zn 23 (5 O) 3.68 -16.8 -15.5 -15.9 -16.3 0.70", "Zn 31 (4 O) 3.74 19.3 20.1 20.5 20.4 0.73", "O 118 (InZn3) 3.80 4.43 4.15 3.97 4.29 0.16", "O 80 (InZn3, was InZn4) 3.80 -3.01 2.92 2.74 3.06 0.52", "Zn 52 (4 O) 3.84 12.7 12.0 12.2 12.3 0.67"]}, "run_times": ["r²SCAN ground state, with core levels and field gradients, in VASP, 2 runs (153 to 154 atoms): 330 to 356 s each on 16 vCPUs (Intel Xeon).", "LAK ground state, with core levels and field gradients, in VASP (154 atoms): 689 s on 16 vCPUs (Intel Xeon).", "HSE06 ground state, with core levels and field gradients, in VASP (154 atoms): 2,327 s on 16 vCPUs (AMD EPYC)."]}